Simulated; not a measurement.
{"formula": "Y2Ni4PdAs3", "space_group": "P-4m2", "property": "relaxed structure and formation energy", "method": {"name": "r²SCAN", "program": "dft", "known_error": "On compounds other than oxides and halides in our tests, it missed measured formation enthalpies by 0.06 eV per atom and volumes by 1.6% on average. Its competing phases and elements may have used any of our builds. Put on one zero, their energies agreed within 0.13 meV per atom in nine of ten, but about one magnetic run in fifty ended in another state."}, "notes": ["A learned potential took the relaxation's first steps, and DFT finished it. No distortion of lower symmetry was looked for, except any that an order of spins or orbitals brings, so the crystal may be unstable against one.", "The hull is built from a list of measured and predicted phases of these elements, in the same method. Most of those were relaxed by a learned potential and then loosely by DFT, which in a few left the potential's cell as it was.", "In our tests the cohesive energies of 22 transition metals missed by 0.4 eV per atom on average, and a compound carries its elements' errors in proportion.", "The states at the Fermi level are averaged over about 0.1 eV.", "A label such as Ni1 counts that element's sites, in the structure's order.", "Our list of phases has no other structure of this formula, so none was compared."], "values": {"formation_energy_eV_per_atom": -0.793, "energy_above_hull_meV_per_atom": 60, "cohesive_energy_eV_per_atom": 4.75, "band_gap_eV": 0.0, "states_at_fermi_level_per_eV_per_atom": 0.54, "unenhanced_sommerfeld_coefficient_mJ_per_K2_per_mol_of_atoms": 1.26, "density_g_per_cm3": 7.82, "volume_Å3_per_atom": 15.8, "magnetic_order": "none", "dimensions_of_bonding": 3, "is_polar": false, "nearest_neighbours_Å": {"Ni–As": 2.26, "Ni–Pd": 2.42, "Y–Ni": 3.06}, "neighbours": {"Y": "8 Ni (4 at 3.06 and 4 at 3.14 Å), 6 As (4 at 3.07 and 2 at 3.19 Å) and 2 Pd at 3.19 Å [YAs₆ trigonal prism; 1 more As at 3.68 Å]", "Ni1 and Ni2": "4 As at 2.38 Å, 4 Ni at 2.84 Å and 4 Y at 3.14 Å [NiAs₄ tetrahedron, angles 107 to 116°]", "Ni3": "3 As (1 at 2.26 and 2 at 2.42 Å), 2 Pd at 2.42 Å and 4 Y at 3.06 Å", "Pd": "4 Ni at 2.42 Å, 4 As at 2.84 Å and 4 Y at 3.19 Å", "As1": "4 Ni at 2.42 Å, 4 Pd at 2.84 Å and 4 Y at 3.19 Å [distorted AsNi₄Pd₄Y₄ cuboctahedron]", "As2": "5 Ni (1 at 2.26 and 4 at 2.38 Å) and 4 Y at 3.07 Å"}, "lowest_mixture_of_other_formulas": [{"formula": "Y6Ni20As13", "space_group": "P-6", "share_of_atoms": 0.627, "formation_energy_eV_per_atom": -0.731, "structure_is_by_analogy": true}, {"formula": "YAs", "space_group": "Fm-3m", "share_of_atoms": 0.157, "formation_energy_eV_per_atom": -1.816, "structure_is_from": "the Materials Project"}, {"formula": "Y2Pd8As", "space_group": "P4/mmm", "share_of_atoms": 0.138, "formation_energy_eV_per_atom": -0.795, "structure_is_by_analogy": true}, {"formula": "Ni", "share_of_atoms": 0.079}], "energy_above_that_mixture_meV_per_atom": 60}, "structure": {"cell": {"a": 4.023, "c": 9.76}, "sites": [["Y", "2g", 0, 0.5, 0.2469], ["Ni", "1a", 0, 0, 0], ["Ni", "1b", 0.5, 0.5, 0], ["Ni", "2g", 0, 0.5, 0.6383], ["Pd", "1c", 0.5, 0.5, 0.5], ["As", "1d", 0, 0, 0.5], ["As", "2g", 0, 0.5, 0.87]], "relaxed_in": "r²SCAN", "before_relaxation": {"source": "a calculated one from the Alexandria database", "space_group": "P-4m2", "cell": {"a": 4.042, "c": 9.924}, "sites": [["Y", "2g", 0, 0.5, 0.2464], ["Ni", "1a", 0, 0, 0], ["Ni", "1b", 0.5, 0.5, 0], ["Ni", "2g", 0, 0.5, 0.6407], ["Pd", "1c", 0.5, 0.5, 0.5], ["As", "1d", 0, 0, 0.5], ["As", "2g", 0, 0.5, 0.8701]]}}, "notes_on_the_results": {"notes": ["Through its 6 As, Y shares faces with 2 Y, edges with 2 Y, 9 Ni and 2 Pd, and corners with 8 Y (Y–As–Y 127 to 136°), 10 Ni and 4 Pd. Through their 4 As, Ni1 and Ni2 each share edges with 4 Y and 4 Ni, and corners with 8 Y and 8 Ni (Ni–As–Ni 116 to 122°). Through its 3 As, Ni3 shares edges with 5 Y and 2 Pd, and corners with 2 Y, 10 Ni (Ni–As–Ni 108 to 122°) and 4 Pd. Through its 4 As, Pd shares edges with 4 Y, 4 Ni and 4 Pd, and corners with 8 Y, 8 Ni and 4 Pd (Pd–As–Pd 180°).", "The formation energy is relative to hcp Y (ferromagnetic in r²SCAN, unlike the real metal; the moments lower that metal by about 40 meV per Y atom), ferromagnetic fcc Ni, fcc Pd (ferromagnetic in r²SCAN, unlike the real metal; the moments lower that metal by about 10 meV per Pd atom) and black As (not its usual form).", "No lower state came from starting with parallel or opposed spins."]}, "run_times": {"relaxation_and_ground_state": ["The learned potential PET-OMat, first guess at the structure, which DFT may not use (10 atoms): 10 s on 4 vCPUs (AMD EPYC).", "r²SCAN single point, 12 runs: from 14 s (10 atoms, 196 k-points, light settings) to 88 s (20 atoms, 98 k-points, spin-polarised, light settings) on 4 vCPUs (Intel Xeon), summing to 6.8 min.", "r²SCAN single point (20 atoms, 108 k-points, spin-polarised, light settings): 48 s on 16 vCPUs (Intel Xeon).", "r²SCAN relaxation (10 atoms, 256 k-points, 5 steps): 25 s on 16 vCPUs (Intel Xeon).", "r²SCAN single point with band energies (10 atoms, 294 k-points, bands at 148 k-points): 22 s on 16 vCPUs (Intel Xeon).", "Together these used 53 vCPU-minutes."]}}